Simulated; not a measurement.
{"formula": "ErAsTe", "space_group": "Pnma", "property": "electric field gradients and quadrupole couplings", "method": {"name": "r²SCAN", "program": "our DFT code", "known_error": "In our tests on 74 crystals, 83 quadrupole couplings of various elements lay typically 10% from the measured ones, and within 25% four times in five, though small ones can be far off."}, "notes": ["The gradients are for atoms at rest. Vzz is the tensor's principal value of largest size. A coupling is the size of eQVzz/h, for the isotope's tabulated quadrupole moment Q (Stone, IAEA, INDC(NDS)-0833, 2021).", "Spin–orbit coupling is left out, which can move the gradients at and beside Te. In our tests it moved some heavy elements' by next to nothing, and Bi's in Bi₂Se₃ by over half.", "Any hyperfine field from the 4f moments of Er is left out.", "The remaining notes are on the crystal's structure and ground state.", "Er is calculated as trivalent, with its 4f electrons held in the core, so their moment and levels are left out. Its PAW file is pslibrary's, regenerated with an added f projector that was set by agreement with VASP.", "The ground state's values with spin–orbit coupling are our DFT code's without it, plus the changes that VASP finds in r²SCAN, since our DFT code can't add it with our PAW files that hold 4f electrons in the core."], "caution": "The crystal's structure or ground state is in some doubt; see the notes after the results.", "structure": {"cell": {"a": 7.479, "b": 4.028, "c": 9.842}, "sites": [["Er", "4c", 0.2325, 0.25, 0.1583], ["As", "4c", 0.0969, 0.25, 0.4604], ["Te", "4c", 0.0835, 0.25, 0.851]], "relaxed_in": "r²SCAN", "starting_structure": "a measured one from the Crystallography Open Database"}, "values": {"sites": {"Er": {"Vzz_1e21_V_per_m2": null}, "As": {"Vzz_1e21_V_per_m2": -27.9, "asymmetry": 0.34, "Vzz_axis": "at 89° to its shortest bond (to As)", "isotope": "75As", "quadrupole_coupling_size_MHz": 210, "highest_NQR_line_MHz": 107}, "Te": {"Vzz_1e21_V_per_m2": 5.89, "asymmetry": 0.28}}}, "ground_state": {"method": "r²SCAN", "program": "our DFT code", "energy_above_hull_meV_per_atom": 0, "magnetic_order_without_4f_moments": "none"}, "notes_on_the_results": {"notes": ["In 10²¹ V/m², Vzz comes out as −1.38 (asymmetry 0.53) at Er. That isn't given as a value, since the 4f electrons are frozen as a round shell, which leaves out their own gradient.", "By Löwdin's projections, As's p orbital along the axis of Vzz holds 1.44 electrons, and the two across it 1.02 each on average. These counts move charge from anions to cations, so they compare only between sites with like neighbours, and to about 0.03 electron. In our tests such counts followed large changes of a gradient, but not always those of about 10%.", "The remaining notes are on the crystal's structure and ground state.", "Learned potentials relaxed some other structures of this formula and put them higher, and DFT didn't calculate them, so one may still be lower.", "The ground state's band edges weren't searched for again with spin–orbit coupling, so its gap with that may be too wide.", "Without spin–orbit coupling, a narrow gap in r²SCAN of a compound of Sb, Te, Hg or Tl can be too wide as well as too narrow."]}, "run_times": {"this_property": ["Our DFT code, r²SCAN single point with electric field gradients (12 atoms, 126 k-points): 23 s on 4 vCPUs (AMD EPYC).", "Our DFT code, r²SCAN single point (12 atoms, 126 k-points): 36 s on 4 vCPUs (AMD EPYC).", "Together these used 3.9 vCPU-minutes."]}}